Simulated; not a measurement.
{"formula": "Li2RuBr6", "space_group": "P-31m", "property": "effective masses", "method": {"name": "r²SCAN+rVV10 without spin–orbit coupling or phonons, as the bare bands' conductivity masses, averaged over each edge's carriers at 300 K", "program": "The DFT code and BoltzTraP2 26.3.1"}, "notes": ["A carrier's mass is the harmonic mean over directions.", "The distance to the next band is the least at one k-point, among the states within 0.1 eV of the edge.", "The masses are averaged over magnetic domains.", "The moments are held in their order, which a real crystal may have lost at 300 K. Another order, even of nearly the same energy, can halve or double a heavy mass.", "Values are capped at 50 mₑ. A heavier mass is only rough, and the interpolation's noise can make it far too light.", "The remaining notes are on the crystal's structure and ground state.", "Without a U, the gap in r²SCAN+rVV10 of a compound with moments on an open d shell can be several times too narrow.", "r²SCAN+rVV10 can choose the wrong magnetic order, or give one to a crystal that really has none."], "caution": "Some of these results are doubtful; see the notes after them.", "values": {"electron_mass_mₑ": 3.5, "electron_masses_by_direction_mₑ": {"in the ab plane": 2.4, "along c": "over 50"}, "electron_density_of_states_mass_mₑ": 7.0, "effective_density_of_conduction_states_at_300_K_per_cm3": 4.6e+20, "distance_to_the_next_conduction_band_of_its_spin_eV": 0.01, "hole_mass_mₑ": 2.5, "hole_masses_by_direction_mₑ": {"in the ab plane": 2.7, "along c": 2.3}, "hole_density_of_states_mass_mₑ": 2.3, "effective_density_of_valence_states_at_300_K_per_cm3": 8.7e+19, "distance_to_the_next_valence_band_of_its_spin_eV": 0.45}, "structure": {"cell": {"a": 6.502, "c": 6.132}, "sites": [["Li", "2c", "1/3", "2/3", 0], ["Ru", "1a", 0, 0, 0], ["Br", "6k", 0.3124, 0, 0.237]], "relaxed_in": "r²SCAN+rVV10", "starting_structure": "a calculated one, made by putting other elements into a structure from the Materials Project or the Crystallography Open Database and relaxing it with the learned potential PET-OMat"}, "ground_state": {"method": "r²SCAN+rVV10", "program": "dft", "energy_above_hull_meV_per_atom": 0, "magnetic_order": "antiferromagnetic"}, "notes_on_the_results": {"notes": ["Electrons: 2.36 mₑ in the ab plane and over 51 along c, with a harmonic mean of 3.46. Their density-of-states mass, with all bands and valleys, is 6.95 mₑ. At the edge's own wavevector, the next band of its spin lies 0.04 eV higher. Among the states within 0.1 eV of the edge, that vertical distance falls to about 0.01 eV.", "The gap of these bands, 0.24 eV, is well under HSE06's, 1.50, so their edges may be other states than the real ones, or have other shapes.", "The magnetic cell is twice as large as the crystal's primitive cell. That folds the bands, so the next band can be the same one, brought from another wavevector.", "The remaining notes are on the crystal's structure and ground state.", "In its magnetic order, a distortion strains the crystal by up to 0.5% and shifts atoms by up to 0.01 Å, which is averaged out in the structure that is given.", "The ground state leaves out spin–orbit coupling, which is strong on Ru, and can change or remove the moments, and with them the order and any gap."], "on_the_method": {"known_error": "We have no test on magnets or on bands as narrow as its electrons', whose masses depend strongly on the functional, and whose real carriers often hop as small polarons."}}, "run_times": {"this_property": ["r²SCAN+rVV10 single point with band energies, 5 runs (18 atoms, 96 k-points, spin-polarised): from 27 s (bands at 39 k-points) to 63 s (bands at 234 k-points) on 16 vCPUs, summing to 3.6 min.", "BoltzTraP2, band interpolation and Boltzmann transport (18 atoms, 8 bands, 504 irreducible k-points): 5 s on 4 vCPUs (AMD EPYC).", "Together these used 58 vCPU-minutes."]}}